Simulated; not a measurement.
{"material": "Zr₂Si on 3C-SiC(001)", "family": "contacts to silicon carbide", "design": {"semiconductor": "3C-SiC", "face": "(001)", "contact": "Zr2Si"}, "name": "Zr₂Si on 3C-SiC(001)", "semiconductor": "3C-SiC", "semiconductor_face": "(001)", "contact": "Zr2Si", "contact_structure": "relaxed from COD 2310931", "contact_space_group": "I4/mcm", "spin": "none, so any magnetic order is left out", "terminating_element": null, "segregated_element": null, "method": "Periodic cells of alternating semiconductor and contact, each with two interfaces and its own orientation of the contact, which takes the strain. The learned potential PET-MAD chose each cell's endings and arrangement. Our DFT code then relaxed all but the semiconductor's middle in r²SCAN (PAW, 480 eV). A barrier joins r²SCAN's Fermi level to the bulk's HSE06 band edges through the electrostatic potential in that middle, with spin–orbit coupling in the valence edge. It and the interface energy are means of the cell's two interfaces. The interface energy is against the bulk semiconductor and the strained contact, whose strain energy is the learned potential's, at the chemical potentials given, which are in the middle of any range that is left free, and against the pure element for any added atoms. That with no reservoir has each cell at the potentials that favour it least, of those that the two crystals allow. A relaxation has settled once its forces are under 0.12 eV/Å and the next step promises under 0.03 eV, or once they are under 0.35 eV/Å and two steps have gained under 0.03 eV.", "check_against_measurements": {"summary": "This method failed its comparison with measurements on such contacts. Against 8 published barriers of cleanly laid or reacted contacts on bare 6H-SiC, it was 0.39 eV off (root mean square), and 0.18 eV too high on average. Seven more, on oxygen-covered 3C-SiC, were 0.71 eV too low. Over all 15, the difference between two contacts was 0.51 eV off, which is worse than the 0.41 eV of predicting none, and had the right sign in only 12 of 23 pairs that differ by 0.2 eV or more. Most compounds, and interface energies, are unchecked. The calculated gaps are 0.11 to 0.14 eV under the measured ones in Hara's thesis (Kyoto University). So these values are this method's, and aren't known to be a real contact's.", "properties": {}}, "notes": ["with one cell, the barrier is that of the arrangement found, and another search could give a different one", "every interface is clean and at 0 K; the search lets the outer 3 to 4 Å of each crystal mix, which for a reactive metal can take up most or all of the contact, as that may be only 11 Å thick", "the search is short and can miss the lowest arrangement, and the barriers have no image lowering or band bending", "the k-mesh is shifted to leave out the zone's centre, so states at a band's very edge aren't sampled; a negative barrier means that the Fermi level lies in the band, and its size is rough", "VASP supplied the band edges' small steps from the k-mesh to the true extrema, and the spin–orbit shift"], "electron_barrier_eV": 0.54, "hole_barrier_eV": 1.68, "hse06_band_gap_eV": 2.22, "interface_energy_J_per_m2": 1.93, "interface_energy_with_no_reservoir_J_per_m2": 2.17, "values_are": "means over the cells", "cells_without_a_result": 0, "barrier_standard_error_eV": 0.3, "barrier_standard_error_is": "from the difference between a cell's two interfaces", "chemical_potentials_against_the_elements_eV": {"Si": -0.36, "C": -0.36, "Zr": -1.08}, "cells": [{"contact_face": "(001)", "contact_strains_percent": [3.8, 3.8], "area_angstrom2": 47.4, "formula": "C45Si59Zr20", "electron_barrier_eV": 0.54, "hole_barrier_eV": 1.68, "interface_energy_J_per_m2": 1.93, "rough_electron_barriers_at_the_semiconductors_upper_and_lower_faces_from_the_field_in_its_middle_eV": [0.24, 0.84], "k_mesh": [4, 4, 1], "largest_force_eV_per_angstrom": 0.102, "relaxation_settled": true, "thickest_mixed_layer_angstrom": 0.0, "contact_atoms": 31, "contact_atoms_over_3.6_angstrom_from_the_semiconductors": 20, "structure_from_the_learned_potential": {"lattice_angstrom": [[3.079, 6.157, 0.0], [-6.157, 3.079, 0.0], [1.535, -3.084, 34.409]], "species": ["Si", "Si", "Zr", "Zr", "Zr", "Zr", "Si", "Si", "Si", "Si", "Si", "Si", "C", "C", "C", "C", "C", "Si", "Si", "Si", "Si", "Si", "C", "C", "C", "C", "C", "Si", "Si", "Si", "Si", "Si", "C", "C", "C", "C", "C", "Si", "Si", "Si", "Si", "Si", "C", "C", "C", "C", "C", "Si", "Si", "Si", "Si", "Si", "C", "C", "C", "C", "C", "Si", "Si", "Si", "Si", "Si", "C", "C", "C", "C", "C", "Si", "Si", "Si", "Si", "Si", "C", "C", "C", "C", "C", "Si", "Si", "Si", "Si", "Si", "C", "C", "C", "C", "C", "Si", "Si", "Si", "Si", "Si", "C", "C", "C", "C", "C", "Si", "Si", "Si", "Si", "Si", "Zr", "Zr", "Zr", "Zr", "Si", "Si", "Zr", "Zr", "Zr", "Zr", "Si", "Si", "Zr", "Zr", "Zr", "Zr", "Si", "Si", "Zr", "Zr", "Zr", "Zr"], "cartesian_positions_angstrom": [[-3.075, 7.695, -14.165], [-1.538, 3.078, -14.101], [0.429, 4.676, -12.819], [-0.423, 7.635, -12.819], [-3.084, 5.087, -12.828], [0.006, 1.072, -12.824], [-3.077, 7.692, -11.829], [-1.618, 1.513, -10.465], [-1.473, 4.652, -10.462], [-4.61, 4.623, -10.45], [-1.321, 7.707, -10.248], [1.325, 4.617, -10.247], [-1.541, 3.083, -9.321], [1.521, 3.046, -9.249], [-4.6, 3.122, -9.25], [-1.518, 6.141, -9.239], [1.516, 6.182, -9.239], [-3.078, 6.152, -8.187], [-0.001, 0.014, -8.188], [-0.023, 3.056, -8.183], [-3.057, 3.109, -8.182], [-0.001, 6.161, -8.134], [-3.079, 7.7, -7.101], [-0.009, 1.536, -7.076], [-3.078, 1.56, -7.077], [-0.004, 4.603, -7.077], [-3.072, 4.628, -7.076], [1.542, 4.613, -5.997], [-1.543, 7.705, -5.997], [-4.619, 4.62, -5.994], [-1.539, 4.619, -5.985], [-1.542, 1.541, -5.986], [-4.62, 3.082, -4.9], [1.541, 3.079, -4.9], [1.538, 6.154, -4.901], [-1.54, 3.08, -4.895], [-1.539, 6.163, -4.901], [0.0, 6.157, -3.81], [-3.079, 3.079, -3.81], [-3.079, 6.157, -3.81], [0.0, 0.0, -3.81], [0.0, 3.079, -3.81], [-3.079, 1.539, -2.721], [-3.079, 4.618, -2.721], [-3.079, 7.696, -2.721], [0.0, 1.539, -2.721], [0.0, 4.618, -2.721], [1.539, 4.618, -1.633], [-1.539, 1.539, -1.633], [-1.539, 4.618, -1.633], [-1.539, 7.696, -1.633], [-4.618, 4.618, -1.633], [1.539, 6.157, -0.544], [-1.539, 3.079, -0.544], [-1.539, 6.157, -0.544], [-4.618, 3.079, -0.544], [1.539, 3.079, -0.544], [-3.079, 6.157, 0.544], [0.0, 0.0, 0.544], [0.0, 3.079, 0.544], [0.0, 6.157, 0.544], [-3.079, 3.079, 0.544], [-3.079, 7.696, 1.633], [0.0, 1.539, 1.633], [0.0, 4.618, 1.633], [-3.079, 1.539, 1.633], [-3.079, 4.618, 1.633], [-1.539, 4.618, 2.721], [-1.539, 7.696, 2.721], [-4.618, 4.618, 2.721], [1.539, 4.618, 2.721], [-1.539, 1.539, 2.721], [-1.539, 6.157, 3.81], [-4.618, 3.079, 3.81], [1.539, 3.079, 3.81], [1.539, 6.157, 3.81], [-1.539, 3.079, 3.81], [-0.007, 3.084, 4.896], [-0.005, 6.162, 4.904], [-3.073, 3.07, 4.904], [-3.07, 6.148, 4.896], [0.0, -0.002, 4.888], [-0.022, 1.542, 5.972], [-3.056, 7.689, 5.972], [-3.062, 4.604, 6.002], [-0.016, 4.628, 6.003], [0.0, 7.694, 6.018], [-4.642, 4.6, 7.024], [1.565, 4.629, 7.024], [-1.533, 1.545, 7.1], [-1.544, 7.682, 7.1], [-1.539, 4.614, 7.131], [1.539, 3.076, 8.036], [-4.661, 3.073, 8.134], [1.585, 6.155, 8.135], [-1.542, 3.06, 8.269], [-1.537, 6.167, 8.269], [0.113, 3.231, 9.223], [-3.191, 5.998, 9.224], [-3.185, 3.268, 9.248], [0.107, 5.96, 9.249], [-3.077, 9.23, 9.374], [-1.529, 1.958, 11.096], [-1.55, 7.265, 11.1], [1.129, 4.568, 11.331], [-4.2, 4.65, 11.332], [-1.537, 4.612, 12.448], [3.078, 6.152, 12.541], [-3.139, 6.636, 13.806], [-3.553, 2.977, 13.807], [0.062, 2.588, 13.807], [0.476, 6.249, 13.808], [-1.539, 4.612, 15.069], [-3.079, 9.229, 15.078], [-1.62, 2.021, 16.397], [1.05, 4.538, 16.407], [-1.458, 7.203, 16.398], [-4.128, 4.69, 16.407], [3.077, 6.15, 17.736], [-1.539, 4.612, 17.667], [-3.16, 6.634, 18.998], [-3.56, 2.992, 19.006], [0.081, 2.59, 18.997], [0.479, 6.238, 19.008]]}, "structure_relaxed_in_r2scan": {"lattice_angstrom": [[3.079, 6.157, 0.0], [-6.157, 3.079, 0.0], [1.54, -3.077, 34.405]], "species": ["Si", "Si", "Zr", "Zr", "Zr", "Zr", "Si", "Si", "Si", "Si", "Si", "Si", "C", "C", "C", "C", "C", "Si", "Si", "Si", "Si", "Si", "C", "C", "C", "C", "C", "Si", "Si", "Si", "Si", "Si", "C", "C", "C", "C", "C", "Si", "Si", "Si", "Si", "Si", "C", "C", "C", "C", "C", "Si", "Si", "Si", "Si", "Si", "C", "C", "C", "C", "C", "Si", "Si", "Si", "Si", "Si", "C", "C", "C", "C", "C", "Si", "Si", "Si", "Si", "Si", "C", "C", "C", "C", "C", "Si", "Si", "Si", "Si", "Si", "C", "C", "C", "C", "C", "Si", "Si", "Si", "Si", "Si", "C", "C", "C", "C", "C", "Si", "Si", "Si", "Si", "Si", "Zr", "Zr", "Zr", "Zr", "Si", "Si", "Zr", "Zr", "Zr", "Zr", "Si", "Si", "Zr", "Zr", "Zr", "Zr", "Si", "Si", "Zr", "Zr", "Zr", "Zr"], "cartesian_positions_angstrom": [[-3.079, 7.693, -14.174], [-1.54, 3.074, -14.12], [0.425, 4.663, -12.826], [-0.426, 7.642, -12.826], [-3.102, 5.068, -12.827], [0.022, 1.08, -12.826], [-3.079, 7.69, -11.83], [-1.559, 1.496, -10.449], [-1.524, 4.661, -10.448], [-4.616, 4.618, -10.431], [-1.353, 7.699, -10.242], [1.353, 4.616, -10.243], [-1.54, 3.079, -9.327], [1.523, 3.048, -9.244], [-4.602, 3.11, -9.244], [-1.522, 6.141, -9.228], [1.522, 6.173, -9.228], [-3.08, 6.153, -8.173], [0.001, 0.004, -8.173], [-0.024, 3.057, -8.179], [-3.055, 3.1, -8.179], [-0.0, 6.157, -8.13], [-3.079, 7.697, -7.084], [-0.008, 1.535, -7.073], [-3.075, 1.555, -7.072], [-0.004, 4.602, -7.072], [-3.071, 4.622, -7.073], [1.54, 4.611, -5.991], [-1.54, 7.703, -5.991], [-4.618, 4.618, -5.993], [-1.539, 4.618, -5.983], [-1.54, 1.539, -5.983], [-4.62, 3.081, -4.896], [1.541, 3.076, -4.896], [1.538, 6.154, -4.897], [-1.539, 3.079, -4.892], [-1.538, 6.161, -4.897], [0.0, 6.157, -3.81], [-3.079, 3.079, -3.81], [-3.079, 6.157, -3.81], [0.0, 0.0, -3.81], [0.0, 3.079, -3.81], [-3.079, 1.539, -2.721], [-3.079, 4.618, -2.721], [-3.079, 7.696, -2.721], [0.0, 1.539, -2.721], [0.0, 4.618, -2.721], [1.539, 4.618, -1.633], [-1.539, 1.539, -1.633], [-1.539, 4.618, -1.633], [-1.539, 7.696, -1.633], [-4.618, 4.618, -1.633], [1.539, 6.157, -0.544], [-1.539, 3.079, -0.544], [-1.539, 6.157, -0.544], [-4.618, 3.079, -0.544], [1.539, 3.079, -0.544], [-3.079, 6.157, 0.544], [0.0, 0.0, 0.544], [0.0, 3.079, 0.544], [0.0, 6.157, 0.544], [-3.079, 3.079, 0.544], [-3.079, 7.696, 1.633], [0.0, 1.539, 1.633], [0.0, 4.618, 1.633], [-3.079, 1.539, 1.633], [-3.079, 4.618, 1.633], [-1.539, 4.618, 2.721], [-1.539, 7.696, 2.721], [-4.618, 4.618, 2.721], [1.539, 4.618, 2.721], [-1.539, 1.539, 2.721], [-1.539, 6.157, 3.81], [-4.618, 3.079, 3.81], [1.539, 3.079, 3.81], [1.539, 6.157, 3.81], [-1.539, 3.079, 3.81], [-0.007, 3.084, 4.895], [-0.004, 6.163, 4.902], [-3.075, 3.073, 4.902], [-3.072, 6.152, 4.895], [0.0, 0.0, 4.891], [-0.021, 1.545, 5.972], [-3.058, 7.691, 5.972], [-3.066, 4.609, 5.996], [-0.012, 4.627, 5.996], [-0.0, 7.696, 6.007], [-4.64, 4.61, 7.031], [1.561, 4.626, 7.032], [-1.539, 1.544, 7.099], [-1.54, 7.692, 7.099], [-1.539, 4.618, 7.116], [1.539, 3.079, 8.057], [-4.648, 3.087, 8.136], [1.569, 6.149, 8.137], [-1.542, 3.069, 8.241], [-1.536, 6.167, 8.242], [0.093, 3.204, 9.247], [-3.173, 6.032, 9.247], [-3.16, 3.248, 9.272], [0.081, 5.987, 9.272], [-3.078, 9.236, 9.335], [-1.53, 1.917, 11.181], [-1.546, 7.315, 11.179], [1.18, 4.55, 11.314], [-4.257, 4.683, 11.314], [-1.539, 4.616, 12.369], [3.079, 6.155, 12.638], [-3.139, 6.632, 13.797], [-3.543, 2.98, 13.78], [0.062, 2.6, 13.797], [0.466, 6.252, 13.779], [-1.539, 4.616, 15.068], [-3.078, 9.234, 15.117], [-1.625, 2.019, 16.4], [1.056, 4.536, 16.403], [-1.453, 7.213, 16.4], [-4.134, 4.696, 16.403], [3.079, 6.155, 17.727], [-1.539, 4.616, 17.642], [-3.173, 6.634, 19.006], [-3.556, 2.986, 18.994], [0.095, 2.598, 19.005], [0.478, 6.246, 18.993]]}}], "notes_on_the_results": {"notes": ["the search could add or remove atoms at the chemical potentials given, as if from a reservoir, and the interface energy includes what that gained; had the two crystals been their only source, with pure elements left over, the same cells would give 2.17 J/m², or less if those elements reacted in turn"]}, "run_times": ["structure search with the learned potential PET-MAD, 2 runs (124 to 152 atoms): 608 to 1,037 s each on 16 vCPUs (AMD EPYC).", "r²SCAN relaxation in our DFT code (124 atoms): 112 s on 16 vCPUs (Intel Xeon).", "r²SCAN single point in our DFT code (124 atoms): 236 s on 16 vCPUs (Intel Xeon)."]}